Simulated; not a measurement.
{"material": "amorphous Sc₀.₉Y₀.₁O₁.₅ on 4H-SiC", "family": "amorphous insulators on GaN and silicon carbide", "design": {"channel": "4H-SiC", "host": "Sc", "guest": "Y", "share": 0.1, "nitrogen": 0}, "what": "one cell of amorphous Sc₀.₉Y₀.₁O₁.₅", "formula": "Sc38Y4O63", "method": "Quenched from the melt with the learned potential PET-MAD, which also gave the vibrations, and relaxed with its cell in r²SCAN (our DFT code). The gap with vibrations is from one snapshot, so its difference from the gap at rest is noisy. A gap is at Γ. It passes over one filled level for every 20 anions, and up to as many empty ones that are spread over fewer than ten atoms. Our DFT code is version 0.2.0, and VASP is version 6.6.1, in our patched build r10. PET-MAD gives forces in two ways, as the gradient of its energy and by a quicker direct prediction, which needn't agree with it. This cell was quenched with the gradient, and the glasses in the method's own check against measurements with the direct forces. The optical permittivity is from r²SCAN in VASP.", "check_against_measurements": {"summary": "Barriers for holes were compared with 18 photoemission values from three groups, mostly of simple oxides on GaN. A change of insulator within one group's values was 0.63 eV off, against 1.03 eV for predicting no change, but among the metal oxides alone it was hardly better than predicting no change. Barriers for electrons failed the same check (1.6 eV off, no better than no change), and oxynitrides, the interface's own dipole and the other properties are unchecked.", "properties": {"barrier for holes": {"bar": "missed, with an error in a change of 0.63 eV, where 0.5 was allowed and predicting no change gives 1.03", "least_change_taken_as_resolved": "0.65 eV"}}, "failed": {"barrier for electrons": "an error in a change of 1.63 eV, against a bar of 0.50 and 1.60 for predicting no change"}}, "known_limit": "Against 12 measured cases on GaN and SiC, ten of this method's conduction edges were within about 0.8 eV, as often high as low. MgO's was about 3 eV too low, and that of an oxide of Al and Ti 1.5 eV too high. So a change in the barrier for electrons between insulators was no better than predicting none.", "caveats": ["By our own rule, a cell is partly crystallised if its cations' strongest Bragg peak is over half a perfect crystal's. Glassy ones have 0.15 to 0.4 of it, and some lie between.", "The hybrid's gaps of these glasses can miss those of real films by about 2 eV either way. Silica's is 9.9 eV against a measured 8.9 (Afanas'ev and Stesmans, 2000), and MgO's barriers on GaN are 2.3 eV for holes and 0.1 for electrons, against a measured 1.2 and 2.8 (Supardan and colleagues, 2019)."], "quench_ps": 13.8, "partly_crystallised": false, "density_g_cm3": 3.89, "optical_permittivity_zz": 4.148, "gap_ev": {"r2scan": 4.306, "hse06": 5.467, "dielectric_dependent_pbe0": 6.139, "dielectric_dependent_pbe0_with_vibrations": 5.872}, "cations": {"Sc": {"anions_around": 5.842, "median_bond_angstrom": 2.108}, "Y": {"anions_around": 6.5, "median_bond_angstrom": 2.301}}, "largest_force_left_ev_angstrom": 0.034, "structure_from_learned_potential": {"lattice_angstrom": [[10.97, 0.0, 0.0], [0.0, 10.97, 0.0], [0.0, 0.0, 10.97]], "sites_fractional": [["O", 0.205, 0.0026, 0.1114], ["Sc", 0.0437, 0.6605, 0.8319], ["Sc", 0.1105, 0.1365, 0.0082], ["Y", 0.9936, 0.9381, 0.7021], ["Sc", 0.4688, 0.7445, 0.0728], ["O", 0.3965, 0.7636, 0.5601], ["O", 0.6755, 0.1568, 0.6081], ["Sc", 0.388, 0.0592, 0.2], ["O", 0.0693, 0.8642, 0.5151], ["O", 0.6342, 0.8446, 0.7851], ["Sc", 0.1518, 0.0562, 0.4548], ["O", 0.8543, 0.5681, 0.2321], ["O", 0.2807, 0.7639, 0.1147], ["Sc", 0.9153, 0.8787, 0.094], ["O", 0.5947, 0.9131, 0.5163], ["O", 0.0147, 0.7847, 0.232], ["O", 0.5403, 0.3255, 0.4091], ["O", 0.7597, 0.5661, 0.8152], ["O", 0.8216, 0.7339, 0.4754], ["Sc", 0.5686, 0.221, 0.753], ["O", 0.1335, 0.063, 0.8308], ["O", 0.8181, 0.9347, 0.2545], ["Sc", 0.3298, 0.0875, 0.738], ["O", 0.0332, 0.4275, 0.406], ["O", 0.8291, 0.7178, 0.0572], ["O", 0.2504, 0.7073, 0.3558], ["O", 0.6637, 0.4253, 0.1903], ["Sc", 0.6538, 0.9616, 0.178], ["O", 0.3786, 0.2657, 0.7824], ["O", 0.3097, 0.4474, 0.3335], ["O", 0.1514, 0.7988, 0.76], ["Sc", 0.6423, 0.2841, 0.0689], ["Sc", 0.1809, 0.8645, 0.247], ["Sc", 0.8753, 0.4157, 0.834], ["O", 0.776, 0.3067, 0.9394], ["O", 0.0336, 0.0171, 0.325], ["O", 0.3568, 0.0629, 0.9215], ["O", 0.5267, 0.5708, 0.3922], ["Sc", 0.6917, 0.9721, 0.6579], ["O", 0.2077, 0.5867, 0.5926], ["Sc", 0.1352, 0.3477, 0.2784], ["Y", 0.2309, 0.8764, 0.9447], ["O", 0.4155, 0.812, 0.8921], ["O", 0.9705, 0.5285, 0.9575], ["O", 0.4861, 0.9391, 0.0943], ["O", 0.1919, 0.3316, 0.6356], ["Sc", 0.7529, 0.7479, 0.8916], ["Sc", 0.3891, 0.2442, 0.9779], ["O", 0.9307, 0.3157, 0.6723], ["Sc", 0.609, 0.1609, 0.431], ["Sc", 0.0764, 0.2254, 0.7337], ["Sc", 0.2091, 0.7811, 0.5884], ["O", 0.8003, 0.202, 0.3966], ["O", 0.6163, 0.3869, 0.7136], ["Sc", 0.7, 0.6153, 0.1453], ["Sc", 0.493, 0.4362, 0.2621], ["O", 0.8887, 0.7723, 0.7627], ["Sc", 0.7967, 0.1082, 0.9459], ["O", 0.297, 0.9703, 0.348], ["O", 0.8409, 0.0619, 0.7737], ["Sc", 0.5881, 0.5028, 0.8584], ["Sc", 0.5289, 0.9685, 0.9064], ["O", 0.0409, 0.1136, 0.5924], ["O", 0.4063, 0.447, 0.5703], ["O", 0.6223, 0.6469, 0.6135], ["Sc", 0.312, 0.4586, 0.7293], ["Sc", 0.0659, 0.4576, 0.5778], ["O", 0.6045, 0.1423, 0.9195], ["O", 0.0488, 0.781, 0.9862], ["Sc", 0.2712, 0.6028, 0.2097], ["O", 0.1269, 0.5068, 0.1535], ["O", 0.9705, 0.5527, 0.6967], ["Sc", 0.9216, 0.8695, 0.402], ["Sc", 0.9816, 0.629, 0.1234], ["Sc", 0.3491, 0.299, 0.4774], ["Sc", 0.1211, 0.4231, 0.9848], ["Sc", 0.3505, 0.593, 0.4668], ["Sc", 0.8941, 0.121, 0.2421], ["O", 0.4422, 0.5777, 0.7829], ["O", 0.9498, 0.0598, 0.0543], ["O", 0.1917, 0.5206, 0.8546], ["Y", 0.8431, 0.4046, 0.3367], ["Sc", 0.8133, 0.6295, 0.6298], ["O", 0.6083, 0.6536, 0.9819], ["O", 0.7354, 0.9299, 0.9991], ["Sc", 0.4919, 0.7389, 0.7214], ["O", 0.4385, 0.5747, 0.1499], ["O", 0.8451, 0.9763, 0.5489], ["O", 0.7756, 0.4792, 0.5095], ["O", 0.7299, 0.1384, 0.1438], ["Sc", 0.5974, 0.4652, 0.5474], ["O", 0.2675, 0.9755, 0.6], ["O", 0.2156, 0.2165, 0.3802], ["O", 0.6135, 0.7634, 0.2173], ["O", 0.5355, 0.0357, 0.3155], ["Sc", 0.8593, 0.1672, 0.5732], ["O", 0.4625, 0.2239, 0.1494], ["O", 0.431, 0.1461, 0.5271], ["Sc", 0.4203, 0.9635, 0.4903], ["Y", 0.6325, 0.7411, 0.4261], ["O", 0.5017, 0.0317, 0.7288], ["O", 0.5166, 0.3749, 0.9632], ["O", 0.2243, 0.2786, 0.0557], ["O", 0.9794, 0.2788, 0.2141], ["O", 0.0319, 0.2848, 0.9023]]}, "structure_after_r2scan": {"lattice_angstrom": [[11.228, -0.032, 0.179], [-0.032, 10.919, -0.082], [0.179, -0.082, 10.698]], "sites_fractional": [["O", 0.2014, 0.0026, 0.1121], ["Sc", 0.0412, 0.6617, 0.8297], ["Sc", 0.1059, 0.139, 0.0195], ["Y", 0.9944, 0.9357, 0.6999], ["Sc", 0.4643, 0.7431, 0.0723], ["O", 0.4019, 0.7669, 0.5577], ["O", 0.6772, 0.1569, 0.6168], ["Sc", 0.3886, 0.0608, 0.1997], ["O", 0.0725, 0.8641, 0.5089], ["O", 0.6312, 0.8482, 0.7878], ["Sc", 0.1533, 0.0567, 0.4519], ["O", 0.8452, 0.5644, 0.2357], ["O", 0.2772, 0.7637, 0.1147], ["Sc", 0.913, 0.8752, 0.093], ["O", 0.5979, 0.9223, 0.5121], ["O", 0.0113, 0.7836, 0.2365], ["O", 0.5419, 0.3242, 0.4044], ["O", 0.7601, 0.5611, 0.8151], ["O", 0.8183, 0.7343, 0.4769], ["Sc", 0.563, 0.2269, 0.7628], ["O", 0.1425, 0.0655, 0.8351], ["O", 0.8157, 0.9332, 0.2593], ["Sc", 0.3287, 0.0925, 0.7396], ["O", 0.0372, 0.4221, 0.4049], ["O", 0.8286, 0.7125, 0.0564], ["O", 0.2484, 0.7083, 0.3633], ["O", 0.653, 0.4298, 0.1712], ["Sc", 0.6548, 0.959, 0.18], ["O", 0.3678, 0.2722, 0.786], ["O", 0.3094, 0.4481, 0.3329], ["O", 0.1479, 0.7995, 0.7553], ["Sc", 0.6407, 0.2764, 0.0646], ["Sc", 0.1769, 0.8645, 0.248], ["Sc", 0.8766, 0.4157, 0.8356], ["O", 0.7804, 0.3013, 0.9392], ["O", 0.0328, 0.0183, 0.3245], ["O", 0.3622, 0.0756, 0.9338], ["O", 0.5298, 0.5714, 0.3857], ["Sc", 0.6922, 0.974, 0.658], ["O", 0.2145, 0.5862, 0.5948], ["Sc", 0.1434, 0.3403, 0.2703], ["Y", 0.2257, 0.8752, 0.9428], ["O", 0.4098, 0.8149, 0.8911], ["O", 0.9681, 0.5275, 0.9589], ["O", 0.4894, 0.9381, 0.0962], ["O", 0.1979, 0.3282, 0.6286], ["Sc", 0.7498, 0.7522, 0.8928], ["Sc", 0.378, 0.2549, 0.9834], ["O", 0.9402, 0.3173, 0.6738], ["Sc", 0.6117, 0.1624, 0.436], ["Sc", 0.0813, 0.224, 0.7335], ["Sc", 0.2125, 0.7832, 0.5777], ["O", 0.8025, 0.2029, 0.4006], ["O", 0.6115, 0.3875, 0.705], ["Sc", 0.6971, 0.6148, 0.1454], ["Sc", 0.4893, 0.4316, 0.254], ["O", 0.8882, 0.7727, 0.7656], ["Sc", 0.8025, 0.1062, 0.9464], ["O", 0.2991, 0.9672, 0.3454], ["O", 0.8517, 0.0667, 0.7706], ["Sc", 0.5878, 0.504, 0.8539], ["Sc", 0.5216, 0.9719, 0.9056], ["O", 0.041, 0.1122, 0.5917], ["O", 0.4089, 0.4503, 0.5685], ["O", 0.6218, 0.6456, 0.6172], ["Sc", 0.3122, 0.4616, 0.7309], ["Sc", 0.0759, 0.4581, 0.5773], ["O", 0.6198, 0.1291, 0.9137], ["O", 0.0487, 0.7794, 0.9885], ["Sc", 0.2655, 0.6018, 0.211], ["O", 0.12, 0.5106, 0.1587], ["O", 0.9706, 0.5553, 0.6906], ["Sc", 0.922, 0.8674, 0.4026], ["Sc", 0.9757, 0.6279, 0.1295], ["Sc", 0.3487, 0.299, 0.478], ["Sc", 0.1135, 0.4246, 0.9868], ["Sc", 0.3568, 0.5938, 0.4647], ["Sc", 0.8927, 0.1163, 0.2461], ["O", 0.4397, 0.5778, 0.7903], ["O", 0.9493, 0.0553, 0.0543], ["O", 0.1853, 0.5221, 0.8539], ["Y", 0.8559, 0.4005, 0.3389], ["Sc", 0.8122, 0.6234, 0.628], ["O", 0.6059, 0.6571, 0.9808], ["O", 0.7466, 0.9247, 0.0031], ["Sc", 0.4899, 0.7397, 0.7236], ["O", 0.4294, 0.5719, 0.1439], ["O", 0.8472, 0.9764, 0.5494], ["O", 0.7744, 0.4766, 0.5079], ["O", 0.7295, 0.1374, 0.1481], ["Sc", 0.5964, 0.465, 0.5385], ["O", 0.2668, 0.9785, 0.5983], ["O", 0.2257, 0.2119, 0.3717], ["O", 0.6106, 0.7653, 0.2193], ["O", 0.5307, 0.043, 0.3161], ["Sc", 0.8612, 0.1671, 0.5825], ["O", 0.4587, 0.2358, 0.151], ["O", 0.4316, 0.1508, 0.5345], ["Sc", 0.423, 0.9675, 0.4893], ["Y", 0.6341, 0.7429, 0.429], ["O", 0.4935, 0.032, 0.7282], ["O", 0.527, 0.3548, 0.9405], ["O", 0.2169, 0.2875, 0.0704], ["O", 0.9902, 0.2681, 0.2079], ["O", 0.0333, 0.2816, 0.907]]}, "run_times": ["r²SCAN and HSE06 on the channel's crystal in our DFT code (8 atoms): 8 s on 16 vCPUs (Intel Xeon).", "melt and quench of the insulator on the channel with PET-MAD, 10 runs (280 atoms): 1,102 to 3,342 s each on 16 vCPUs (AMD EPYC).", "r²SCAN relaxation of the stack in our DFT code, 10 runs (376 atoms): 159 to 550 s each on 16 vCPUs (AMD EPYC, Intel Xeon).", "melt, quench and vibrations of the glass with PET-MAD, on its energy's gradient, 6 runs (105 atoms): 3,135 to 3,228 s each on 4 vCPUs (AMD EPYC).", "r²SCAN relaxation of the glass in our DFT code, 6 runs (105 atoms): 88 to 279 s each on 16 vCPUs (AMD EPYC, Intel Xeon).", "levels of the glass in our DFT code, once with HSE06 and twice with dielectric-dependent PBE0, 6 runs (105 atoms): 255 to 567 s each on 16 vCPUs (AMD EPYC, Intel Xeon)."]}